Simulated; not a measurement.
{"step": "TaI5* + SiCl3* → TaI4* + SiCl3I*", "face": "TaSi₂(10-12)", "about": "Part of a network of reactions for the thermal atomic layer deposition of TaSi2 on itself. The slab was cut from the crystal at rev-vdW-DF2's lattice (a = 4.800, c = 6.586 Å), and is 7.6 Å thick, with its lowest 52% of atoms held and Si outermost. In rev-vdW-DF2 it had the lowest surface energy of 24 endings of 6 low-index faces that aren't polar, each in its smallest cell, at chemical potentials midway between those of the film's equilibria with its two neighbouring solids. In rev-vdW-DF2's tests of this slab with Cl, CO and an adatom, a finer k-mesh than the energies' moved an energy of adsorption by up to 0.009 eV (0.6%), a wider cell (where the site was the same) by 0.01 eV (0.7%), and more held layers by 0.06 eV (3.8%), where the percentages are of those energies' mean size.", "method": "Plane-wave PAW DFT in our DFT code. rev-vdW-DF2 made the structures and vibrations, from starts that learned potentials proposed, and r²SCAN+rVV10, optB88-vdW and RPBE are single points on those structures. optB88-vdW is close kin to rev-vdW-DF2, so their agreement shows little, and RPBE has no dispersion, so it binds large fragments too weakly. A star marks what is adsorbed. Each fragment is alone in its cell on a clean face, where a film that grows is crowded and rough. Energies are electronic, with no zero-point energy unless they say so. The slab is Ta36Si80, with its lowest 60 atoms held, in a cell of 2.04 nm² by 25 Å, with a dipole correction. Its k-mesh is 2×2 shifted for structures and 2×2 shifted for energies, which are extrapolated from a Gaussian smearing of 0.2 eV. Each energy had a search for lower electronic states. rev-vdW-DF2's also tested for a magnet, and the other methods have spin only where it found one. Wavenumbers are with the slab held still, so by the reduced mass the stretch of a bond to one of its atoms is too low, by up to about half where that atom is much the lighter. Reactants and products are each at their lowest found, and apart, from runs that aren't among those timed here. For a metal complex that any cycle doses, a whole silane, H2, O2, O3 and N2O, that is only among the forms in which it lands from the gas. Atoms count as bonded within 1.22 times the sum of their covalent radii plus 0.1 Å, and hollows of different stacking aren't told apart.", "search": "The learned potential PET-MAD began 36 scans and 80 guesses with the bonds half made, and refined the lowest, which it also tried at 24 other places. Another learned potential climbed from 32 copies of the lowest tops. DFT tried 1 of the lowest paths, and a lower one may exist. Moves between sites and conformers are taken to be faster than the step. One calculator jumped between all these structures, which is the likely cause of any warning on its trajectory's energy.", "known_errors": ["Against 15 barriers of small molecules on Ru, Rh, Ir and NiAl, derived from measurements (three are those of functionals that match molecular beams, one of them RPBE), the mean absolute error was 0.41 eV (46% of the mean size) in rev-vdW-DF2, 0.50 (55%) in r²SCAN+rVV10, 0.35 (39%) in optB88-vdW and 0.16 (18%) in RPBE. On average rev-vdW-DF2 put the 7 from the gas 0.56 eV (77%) too low, the 5 splittings on the surface 0.29 eV (31%) too low and the 3 recombinations 0.28 eV (22%) too high. In rev-vdW-DF2, 29 differences between them of over 0.2 eV (0.87 on average) were 58% off, and 86% had the right sign. So rev-vdW-DF2 missed our pass mark (0.2 eV and 25%, with differences under 50% off and 85% right in sign). RPBE met it. Trends between faces are barely tested. No measured case had a halogen, a precursor or a large ligand, or was on Mo or a silicide.", "In all 26 whole reactions that were checked against tabulated enthalpies (of metal halides, carbonyls and RuO₄), all four methods put the way from the gaseous precursor to the film too far uphill, by a mean 1.6 to 1.9 eV a molecule (47% to 57% of the mean size). Their spread doesn't show this error, and how it's shared among the steps is unknown.", "A random 162 steps were searched again on PET-MAD alone, about three times as hard and from another seed. In rev-vdW-DF2 its top was over 0.1 eV lower (about 14% of a typical barrier) in 24, and that much higher in 11. Only 10 of the lower ones were converged saddles that lead to the products, and those were at most 0.5 eV lower.", "As a test of the program alone, VASP made r²SCAN+rVV10 single points on the same structures for 1099 steps of smaller fragments without spin. Its barriers differed from our DFT code's by a mean 0.004 eV (0.6% of their mean size), and by at most 0.03."], "outcome": "On the lowest proposed path DFT couldn't converge this step's saddle, so the barrier is only an estimate, which may be too high or too low. The top is no stationary point: DFT relaxed it with its reacting coordinates held where PET-MAD's path was highest, and with springs on any other bond within the adsorbate that was about to part. ", "reaction_energy_eV": {"rev-vdW-DF2": 0.14, "r²SCAN+rVV10": -0.01, "optB88-vdW": 0.07, "RPBE": -0.33, "range": "0.47 eV, 342% of their mean size (0.15 eV without RPBE)", "signs": "differ, but only by RPBE's"}, "in_rev-vdW-DF2": {"apart": {"TaI5*": "Ta to 5 Si and 2 Ta; I to 1 Si (×2); I to 1 Ta (×2)", "SiCl3*": "Si to 1 Ta", "TaI4*": "Ta to 5 Si and 2 Ta; I to 1 Ta; I to 1 Si (×2); I to 1 Si and 1 Ta", "SiCl3I*": "no bond to the slab"}, "at_the_top": {"bonds_to_the_slab_Å": {"Ta1–Si(s)": [2.55, 2.55], "Ta1–Ta(s)": [3.53, 3.56, 3.63], "I4–Ta(s)": [2.98], "I5–Ta(s)": [2.89], "I6–Ta(s)": [2.93], "Si8–Si(s)": [2.36], "Cl9–Ta(s)": [2.61]}, "own_bonds_Å": {"Ta1–I2": 2.8, "Ta1–I3": 3.31, "Ta1–I4": 2.87, "Ta1–I5": 2.86, "Ta1–I6": 2.97, "I3–Si8": 2.91, "Cl7–Si8": 2.07, "Si8–Cl9": 2.39, "Si8–Cl10": 2.07}, "bader_charge_e": -0.95, "bader_charges_e": {"Ta1": 1.27, "I2": -0.43, "I3": -0.34, "I4": -0.36, "I5": -0.35, "I6": -0.35, "Cl7": -0.72, "Si8": 1.68, "Cl9": -0.64, "Cl10": -0.71}, "work_function_eV": {"clean": 4.95, "with_it": 5.18}, "d_band_centre_of_the_bonded_atoms_when_clean_eV": 0.62, "largest_move_of_a_slab_atom_Å": 0.23, "wavenumbers_cm-1": "76i 17 25 32 38 44 55 60 65 66 73 78 80 91 97 100 106 110 116 118 126 131 142 157 159 192 219 249 504 541", "structure_Å": "Ta1 0.00 0.00 1.53; I2 -0.07 -0.07 4.33; I3 -2.63 1.80 2.44; I4 -2.24 -1.77 1.83; I5 2.73 -0.55 2.19; I6 1.09 2.75 1.75; Cl7 -1.96 5.33 3.33; Si8 -3.56 4.55 2.28; Cl9 -4.57 6.67 1.83; Cl10 -5.12 3.98 3.52; Ta(s) 1.31 2.12 -1.10; Ta(s) -1.90 -1.40 -1.10; Ta(s) 2.70 -0.68 -0.69; Si(s) -1.18 1.20 -0.39; Si(s) 0.44 -2.03 0.04; Si(s) -3.62 4.35 -0.07; Ta(s) -5.17 6.43 -0.70"}}, "notes": ["SiCl3I* is taken as it lands from the gas, with no full bond from its Si to the slab. A form with one may be much lower, and may be the one in which it lands on another face.", "Whatever has over nine atoms other than H is in a wider cell than the rest. Each energy is taken against its own cell's clean slab.", "Past the top further bonds part, to give TaI3* + SiCl2I* + Cl* + I*, so the path doesn't end at the equation's products, and any backward rate follows only from detailed balance."], "run_times": ["a search for a fragment's poses with the learned potential PET-MAD (122 atoms): 1,700 s on 16 vCPUs (AMD EPYC).", "a search for a step's saddles with the learned potential PET-MAD (126 atoms): 7,742 s on 16 vCPUs (AMD EPYC).", "rev-vdW-DF2 search for a saddle and its ends in our DFT code, with the learned potential PET-MAD choosing the steps (126 atoms): 9,446 s on 16 vCPUs (Intel Xeon).", "rev-vdW-DF2 relaxation of a slab in our DFT code (116 atoms): 125 s on 16 vCPUs (AMD EPYC).", "rev-vdW-DF2 single point on a slab in our DFT code, with a search for lower electronic states, 3 runs (116 to 126 atoms): 76 to 375 s each on 16 vCPUs (AMD EPYC).", "r²SCAN+rVV10 single point on a slab in our DFT code, with a search for lower electronic states, 2 runs (116 to 126 atoms): 179 to 307 s each on 16 vCPUs (AMD EPYC).", "optB88-vdW single point on a slab in our DFT code, with a search for lower electronic states, 2 runs (116 to 126 atoms): 67 to 265 s each on 16 vCPUs (AMD EPYC, Intel Xeon).", "RPBE single point on a slab in our DFT code, with a search for lower electronic states, 2 runs (116 to 126 atoms): 66 to 206 s each on 16 vCPUs (AMD EPYC, Intel Xeon).", "searches for saddles and their ends with a learned potential, and not DFT (126 atoms): 10 s on one shared H100.", "rev-vdW-DF2 force constants of an adsorbate by finite differences in our DFT code, 2 runs (126 atoms): 1,489 to 2,851 s each on 16 vCPUs (AMD EPYC, Intel Xeon)."]}